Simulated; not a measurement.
{"property": "capture of carriers at a defect's level", "host": "α-Al₂O₃", "formula": "Al2O3", "space_group": "R-3c", "defect": "an interstitial Co", "symbol": "Co_i", "level": "(+1/0)", "series": ["Capture at the levels of Co_i in α-Al₂O₃", "Capture at the (+1/0) level of Co_i in α-Al₂O₃, alone and with a neighbouring defect", "Capture at the (+1/0) level of interstitials in α-Al₂O₃", "Capture at the (+1/0) level of interstitial Co, in several hosts"], "method": "Every value is calculated by DFT, and not measured, in our plane-wave PAW DFT code. Each is under its method's name: the screened hybrid HSE06; DD-r²SCAN, which is r²SCAN with a share of 1/ε∞ = 0.322 of unscreened exact exchange; the middle-range hybrid HISS; or plain r²SCAN, whose gap is too narrow. The cell has 190 sites, on r²SCAN's lattice, with one mean-value k-point and smooth cutoffs centred on 510 eV (HSE06 and HISS) and 540 eV (DD-r²SCAN and r²SCAN). Each charge's start came from a search of many sites, shapes and spins in r²SCAN and HSE06. HSE06 relaxed those starts. To find two states that a downhill path joins, one charge's structure is then given the other charge and relaxed. Each method relaxed both states at those spins, and followed each along the line through the minima, with closed shells kept unpolarised. Lower electronic states were searched for at both minima's structures, and not at the other points. The points take a looser SCF tolerance than the default, which moved a test's energy by under 0.2 meV. Where the carrier leaves its orbital on the defect, the difference of the two curves is extended as a straight line. Levels have Kumagai and Oba's correction (Phys. Rev. B 89, 195205), and count from that method's own band edges. The ions beyond the cell are added, as a second vibration that a point charge displaces, to the relaxation energies, Huang–Rhys factors, light, barriers and cross-sections. Cross-sections follow Alkauskas, Yan and Van de Walle (Phys. Rev. B 90, 075202), on each method's anharmonic curves. All take HSE06's electron–phonon coupling with the bands within 26 meV of the edge, uncorrected for the cell's charge, and a point charge's Sommerfeld factor at HSE06's harmonic mean mass. That analysis is by our own code. There is no spin–orbit coupling, dispersion term, vibrational entropy or narrowing of the gap by vibrations.", "lab_check": {"result": "This kind missed most of the marks that were set before it was compared with measurements. Only its levels passed. The figures are HSE06's, mostly for Si, Ge and GaN, and no gate oxide or silicon nitride was checked.", "levels": "Passed in HSE06 and DD-r²SCAN, and missed in the other two. 55 of 57 were found, and missed by 0.13 eV on average (10% of the gap), and by up to 0.67. DD-r²SCAN's missed by 0.13, HISS's by 0.18 and r²SCAN's by 0.28. Differences within a host missed by 0.14 eV, which is 90% of their mean size, though those over 0.2 eV had the right sign in 93% of pairs. The only three in oxides (Ga₂O₃ and ZnO) were all about 0.4 eV too shallow (34 to 71% of their depth). HSE06's gaps of GaN and AlN are 8% too narrow, and the other hybrids' 5 to 16% too wide. Oxides' gaps may be further off.", "relaxation_energies": "Missed. 20 were too large by 0.17 eV on average (53% of the measured mean), as an offset and not a factor, and the other hybrids' were larger still. In GaN about 0.07 eV of that comes from how the measured ones are defined. Changes within a host were good to 28%, and those over 0.1 eV had the right sign in 96% of pairs. Ten phonon energies were 37% too low, largely as they leave out the ions beyond the cell.", "light": "Missed. All 16 energies were too low, by 0.45 eV on average (17%; DD-r²SCAN's missed by 12% and HISS's by 11%) and by up to 1.3 in ZnO, though changes over 0.2 eV within a host all had the right sign. Ten widths in GaN were within 11% on average, but their order was unreliable.", "cross_sections": "Missed badly. 30 of 44 got a value. The 16 that release under three times their relaxation energy were off by a median factor of 10, and by up to 10⁵. The other 14 were off by a median factor of about 6,000, and by up to 10¹⁰ or more, nearly all too low, as were all 7 at attractive centres.", "barriers": "Missed. The cross-sections' own had a value for only 11, which missed by 0.02 eV on average, or as much as their size. Of the 16 classical barriers on the curves, 8 were under 0.1 eV, and the rest were 0.12 to 2.3 eV. So a high barrier or a small cross-section here doesn't show that the real capture is slow."}, "known_error": "A random sample, of 69 levels of 25 defects, was repeated in HSE06 in a cell about twice as large, at one k-point. In gaps over 2 eV the levels moved by 0.3% of the gap on average, the relaxation energies by 1.5% of their mean and the barriers by 5% of theirs. In narrower gaps those were 1.3%, 7% and 27%, the last mostly in a few cases. Cross-sections typically moved under twofold, but at worst by over 10⁵ (in Ge). By the later, fuller set of those repeats, about one in nine distances between the minima, and one in seven Huang–Rhys factors, moved by 10% or more. Searching 26 crossings in all coordinates changed their barriers by about 20% of their mean, and lowered 5 by over 0.1 eV. In a small cell, VASP's HSE06 repeated 172 sums of the two relaxation energies to 0.3% of their mean in the wider gaps, and to 0.5% in the narrower. In one more it ended in another electronic state, and was 55% higher. A barrier that rests on an extended curve is rough. Searching 47 defects again, with three times the random moves, found a state that was over 0.1 eV lower at 5 of their 154 stable charges (3%), all in oxides.", "definitions": "Q is the mass-weighted distance along the straight line from the higher charge's minimum (x = 0) to the lower's (x = 1). A charge's relaxation energy is its energy at the other's structure above its own minimum. Its phonon energy is from the cell's curvature along Q about that minimum, and its Huang–Rhys factor counts the phonons in its relaxation. A barrier on the curves is the least classical energy at which the two states meet, with the carrier at its band's edge. Tunnelling or a crossing off the line can make a real activation energy far lower, and a repulsive centre's field adds to it. Marcus's is (released − λ)²/4λ, for the mean relaxation energy λ, where the two are within twofold. A capture is inverted if it releases more than the final charge's relaxation energy. Light's energies are vertical ones, between the level and that band's edge. They're given where they lie in the gap and both charges keep the carrier on the defect, and don't show that it glows. A width is at half height, for a Gaussian. It takes one vibration along the line for all those in the cell, and so is narrower than they would give wherever soft and stiff ones both take part. A cross-section is for direct capture by many phonons alone, into one final structure, and is the coefficient over √(3kT/m), with the density-of-states mass. It leaves out capture through excited or hydrogen-like states, other vibrations, Auger capture and light, so a real one can be far larger. The carrier is taken to be in its band, though many oxides trap holes by themselves. A host's atom between the sites, with an empty site beside it, has sometimes just swung aside by about 1 Å, with its bonds whole. A small v is a vacancy.", "notes_with_values_in_HSE06_unless_they_name_another_method": ["Some of these results are doubtful; see the notes after them."], "band_gap_eV": {"HSE06": 8.11, "DD-r²SCAN": 10.15, "HISS": 9.45, "r²SCAN": 7.15}, "level_above_valence_band_eV": {"HSE06": 7.52, "DD-r²SCAN": 9.13, "HISS": 8.41, "r²SCAN": 6.52}, "distance_between_the_minima_u½Å": {"HSE06": 4.64, "DD-r²SCAN": 4.54, "HISS": 4.72, "r²SCAN": 4.92}, "longest_move_of_an_atom_Å": {"HSE06": 0.51, "DD-r²SCAN": 0.45, "HISS": 0.51, "r²SCAN": 0.55}, "part_of_each_relaxation_energy_from_ions_beyond_the_cell_eV": 0.39, "states": [{"charge": 1, "net_spin_μB": 2, "structure_in_HSE06": "One Co lies between the sites, with 6 O at 2.05 Å and 2 Al at 2.18 Å.", "relaxation_energy_eV": {"HSE06": 2.62, "DD-r²SCAN": 2.72, "HISS": 2.75, "r²SCAN": 2.65}, "phonon_energy_meV": {"HSE06": 34, "DD-r²SCAN": 36, "HISS": 34, "r²SCAN": 33}, "Huang_Rhys_factor": {"HSE06": 70.0, "DD-r²SCAN": 68.0, "HISS": 73.0, "r²SCAN": 72.0}}, {"charge": 0, "net_spin_μB": 1, "structure_in_HSE06": "One Co lies between the sites, with 5 O at 1.91 to 2.38 Å and 3 Al at 2.07 to 2.38 Å.", "relaxation_is_a_rough_one_from_an_extended_curve_in": "HSE06, DD-r²SCAN and r²SCAN", "relaxation_energy_eV": {"HSE06": 2.21, "DD-r²SCAN": 2.62, "HISS": 1.99, "r²SCAN": 2.4}, "phonon_energy_meV": {"HSE06": 29, "DD-r²SCAN": 31, "HISS": 30, "r²SCAN": 30}, "Huang_Rhys_factor": {"HSE06": 66.0, "DD-r²SCAN": 74.0, "HISS": 58.0, "r²SCAN": 70.0}}], "electron_capture": {"reaction": "Co_i(+1) + e⁻ → Co_i(0)", "centre": "attractive", "energy_released_eV": {"HSE06": 0.59, "DD-r²SCAN": 1.02, "HISS": 1.04, "r²SCAN": 0.63}, "barrier_rests_on_an_extended_curve_in": "HSE06, DD-r²SCAN and r²SCAN", "Marcus's_barrier_eV": {"HSE06": 0.34, "DD-r²SCAN": 0.25, "HISS": 0.19, "r²SCAN": 0.35}, "absorbed_light_that_frees_the_carrier_eV": {"HSE06": 3.21, "DD-r²SCAN": 3.74, "HISS": 3.79, "r²SCAN": 3.28}, "doubts_on_the_cross_section": "The coupling along the line is very weak, as it is where symmetry forbids it, so other vibrations, or a band just past the edge, may carry the capture. An attractive centre often captures much faster through its hydrogen-like states.", "direct_multiphonon_cross_section_at_300_K_cm²": {"HSE06": 9.6e-24, "DD-r²SCAN": 1.7e-22, "HISS": 4.3e-21, "r²SCAN": 3.9e-24}, "its_range_among_the_hybrids_in_decades": 2.7, "in_HSE06": {"coupling_eV_per_u½Å": 0.0001, "coupling_taken_at": "Co_i(0)", "Sommerfeld_factor_at_300_K": 10.0, "coefficient_at_300_K_cm³_per_s": 1.8e-16, "cross_section_cm²": {"150 K": "under 1e-24", "450 K": 2.1e-22}, "its_activation_energy_near_300_K_eV": 0.23}}, "hole_capture": {"reaction": "Co_i(0) + h⁺ → Co_i(+1)", "centre": "neutral", "energy_released_eV": {"HSE06": 7.52, "DD-r²SCAN": 9.13, "HISS": 8.41, "r²SCAN": 6.52}, "barrier_rests_on_an_extended_curve_in": "HSE06, DD-r²SCAN and HISS", "barrier_on_the_curves_eV": {"HSE06": "over 2.5", "DD-r²SCAN": "over 2.5", "HISS": "over 2.5", "r²SCAN": "not found, as too few points count"}, "Marcus's_barrier_eV": {"HSE06": "over 2.5", "DD-r²SCAN": "over 2.5", "HISS": "over 2.5", "r²SCAN": 1.58}, "emitted_light_eV": {"HSE06": 4.91, "DD-r²SCAN": 6.41, "HISS": 5.66, "r²SCAN": 3.87}, "its_width_at_0_K_eV": {"HSE06": 0.72, "DD-r²SCAN": 0.73, "HISS": 0.74, "r²SCAN": 0.7}, "direct_multiphonon_cross_section_at_300_K_cm²": {"HSE06": "under 1e-24", "DD-r²SCAN": "under 1e-24", "HISS": "under 1e-24"}, "in_HSE06": {"coupling_eV_per_u½Å": 0.011, "coupling_taken_at": "Co_i(0)", "Sommerfeld_factor_at_300_K": 1.0}}, "agreement_between_methods": {"the_level_lies": {"in the gap's upper half": "HSE06, DD-r²SCAN, HISS and r²SCAN"}, "the_lower_barrier_on_the_curves_is": {"the electron's": "HSE06, DD-r²SCAN and HISS"}, "the_electron's_capture_is": {"not inverted": "HSE06, DD-r²SCAN, HISS and r²SCAN"}, "the_hole's_capture_is": {"inverted": "HSE06, DD-r²SCAN, HISS and r²SCAN"}, "range_of_λ_among_the_hybrids_as_percent_of_its_mean": 12}, "atoms_in_HSE06": {"orbital_that_takes_the_carrier": "By Löwdin's projections at x = 0.4 and one k-point, which can make like atoms differ, it has 78% on Co1 (mostly d) and 6% on O4 (mostly p), and 1% on the half of the atoms that is furthest from the defect.", "bonds_and_near_distances_that_change_most_Å_from_+1_to_0": ["O4–Co1 2.047 → 2.534", "O2–Co1 2.047 → 2.375", "O6–Al1 2.003 → 2.314", "Al3–O1 2.033 → 2.261", "O5–Al1 2.003 → 2.223", "O3–Co1 2.047 → 2.237"], "columns": "atom | place at x = 0, in Å from the defect's middle | move to x = 1, in Å | moments at x = 0 and 1, in μB | Bader charges likewise", "nearest_atoms": ["Co1 | 0.00 0.00 0.00 | 0.11 -0.45 -0.20 | 1.79 1.06 | 0.59 -0.05", "O1 | 0.78 -1.52 1.13 | 0.12 0.00 0.22 | 0.03 0.00 | -1.68 -1.68", "O2 | 0.93 1.43 1.13 | -0.01 -0.05 -0.06 | 0.03 0.02 | -1.68 -1.71", "O3 | -1.70 0.09 1.13 | 0.05 0.01 -0.07 | 0.03 0.02 | -1.68 -1.71", "O4 | -0.78 1.52 -1.13 | -0.05 0.17 -0.04 | 0.03 -0.03 | -1.68 -1.73", "O5 | 1.70 -0.09 -1.13 | 0.13 -0.01 0.05 | 0.03 0.01 | -1.68 -1.67", "O6 | -0.93 -1.43 -1.13 | -0.17 -0.18 0.02 | 0.03 0.00 | -1.68 -1.65", "Al1 | 0.00 0.00 -2.18 | -0.09 0.19 0.02 | 0.00 -0.06 | 2.57 2.48", "Al2 | 0.00 0.00 2.18 | 0.02 0.01 -0.11 | 0.00 0.00 | 2.57 2.57", "Al3 | 0.01 -2.80 -0.24 | -0.01 -0.02 -0.01 | 0.00 -0.01 | 2.59 2.57"]}, "curves_in_HSE06": {"columns": "x | Q in u½Å | the cell's energy in eV above its own minimum, of Co_i(+1) | of Co_i(0). Brackets mark a point that the curve leaves out, as one charge's electrons are changing their state there or before it, and a dash one that wasn't obtained.", "points": ["-0.86 | -3.97 | 2.609 | (3.272)", "-0.64 | -2.98 | 1.414 | (2.091)", "-0.43 | -2.02 | 0.618 | (1.303)", "-0.23 | -1.06 | 0.163 | (0.848)", "0.00 | 0.00 | 0.000 | (0.672)", "0.20 | 0.93 | 0.110 | (0.745)", "0.40 | 1.86 | 0.415 | 0.667", "0.60 | 2.78 | 0.882 | 0.317", "0.80 | 3.71 | 1.489 | 0.084", "1.00 | 4.64 | 2.220 | 0.000", "1.26 | 5.86 | 3.334 | 0.163", "1.50 | 6.94 | (4.339) | 0.620", "1.73 | 8.03 | – | 1.413", "1.97 | 9.16 | – | 2.606"]}, "host_crystal": {"primitive_cell_Å": ["-4.7596 0.0000 0.0000", "2.3798 -4.1219 0.0000", "-2.3798 1.3740 4.3321"], "supercell_matrix": [[-2, -3, -1], [0, 2, -1], [3, 0, -1]], "nearest_image_Å": 12.7, "means_over_directions_in_r²SCAN": {"optical_permittivity": 3.1, "static_permittivity": 10.1, "mean_longitudinal_optical_phonon_meV": 108}, "masses_of_one_band_and_valley_in_HSE06": {"electron": {"density_of_states": 0.38, "harmonic_mean": 0.38}, "hole": {"density_of_states": 2.1, "harmonic_mean": 0.9}}}, "notes_on_the_results": {"notes_with_values_in_HSE06_unless_they_name_another_method": ["Co_i(0) is never the lowest charge (a negative U), by at least 0.16 eV: +1 and -1 are equal at 7.36 eV from the valence band's edge.", "At the other charge's structure Co_i(0) has a lower electronic state than the one whose values are given: by 0.49 eV in HISS (net spin 3 μB)."]}, "run_times": ["HSE06 relaxation and search for lower electronic states in our DFT code, 3 runs (191 atoms): 21 to 24 s each on one H100.", "HSE06 in our DFT code: both charges' relaxations, the points of both curves, and the searches for lower electronic states (191 atoms): 241 s on one H100.", "HSE06 relaxation of the perfect supercell, and band edges in the primitive cell, in our DFT code (190 atoms): 22 s on one H200.", "HSE06 electron–phonon couplings with the band edges in our DFT code (191 atoms): 82 s on one H100.", "DD-r²SCAN in our DFT code: both charges' relaxations, the points of both curves, and the searches for lower electronic states (191 atoms): 279 s on one H100.", "DD-r²SCAN relaxation of the perfect supercell, and band edges in the primitive cell, in our DFT code (190 atoms): 14 s on one H200.", "HISS in our DFT code: both charges' relaxations, the points of both curves, and the searches for lower electronic states (191 atoms): 349 s on one H100.", "HISS relaxation of the perfect supercell, and band edges in the primitive cell, in our DFT code (190 atoms): 28 s on one H200.", "r²SCAN in our DFT code: both charges' relaxations, the points of both curves, and the searches for lower electronic states (191 atoms): 1,046 s on 32 vCPUs (AMD EPYC 9755).", "r²SCAN relaxation of the perfect supercell, and band edges in the primitive cell, in our DFT code (190 atoms): 12 s on 32 vCPUs (AMD EPYC)."]}